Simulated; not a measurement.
{"formula": "CsRbK2Sb2O5", "space_group": "Cm", "property": "refractive index and optical absorption", "method": {"name": "r²SCAN by independent particles, moved to HSE06's gap, without excitons, local fields, phonons or spin–orbit coupling", "program": "dft", "known_error": "In our tests on 54 crystals with direct gaps over 1.2 eV, it missed the refractive index measured below the gap by 3% on average, while Abbe numbers were about a quarter too high, and absorption near the edge was often only half the measured."}, "notes": ["If p, d or f levels of Sb form a band edge, spin–orbit coupling mixes them, which can brighten a weak or forbidden transition, though not one that parity forbids, and can shrink the spread between polarisations.", "The remaining notes are on the crystal's structure and ground state.", "The gap in r²SCAN is typically 20 to 30% too narrow, by our tests."], "structure": {"cell": {"a": 10.057, "b": 6.654, "c": 7.76, "beta": 98.2}, "sites": [["Cs", "2a", 0, 0, 0], ["Rb", "2a", 0.3271, 0, 0.3627], ["K", "2a", 0.6603, 0, 0.6504], ["K", "2a", 0.9942, 0, 0.5064], ["Sb", "2a", 0.3595, 0, 0.8407], ["Sb", "2a", 0.6577, 0, 0.2005], ["O", "2a", 0.5526, 0, 0.959], ["O", "4b", 0.0789, 0.2804, 0.3083], ["O", "4b", 0.3764, 0.2221, 0.6888]], "relaxed_in": "r²SCAN", "starting_structure": "a calculated one from the Open Quantum Materials Database"}, "values": {"refractive_index_at_long_wavelengths": 1.78, "electronic_permittivity": 3.17, "refractive_index_at_589_nm": 1.83, "refractive_index_at_589_nm_by_polarisation": {"at 18° from a": 1.78, "at 27° from c": 1.86, "along b": 1.86}, "birefringence_at_long_wavelengths": 0.071, "birefringence_at_589_nm": 0.083, "abbe_number": 20, "onset_of_direct_absorption_at_1_per_μm_eV": 4.07, "onset_above_band_gap_eV": 0.07, "onset_of_direct_absorption_at_10_per_μm_eV": 4.2, "direct_absorption_at_589_nm_per_μm": 0, "efficiency_of_an_ideal_solar_cell_0.5_μm_thick_by_direct_absorption_percent": 0.0}, "ground_state": {"method": "r²SCAN", "program": "dft", "energy_above_hull_meV_per_atom": 18, "magnetic_order": "none"}, "notes_on_the_results": {"notes": ["Every transition is moved up by 0.72 eV, which makes the least direct gap 4.05 eV, as in HSE06. The band gap in HSE06 is 4.01 eV, and without phonons nothing is absorbed between the two.", "The transition across r²SCAN's least direct gap, at Γ, is weak: its Kane energy 2|p|²/m is 0.60 eV, as a mean over polarisations. The first transition at that point whose mean Kane energy is 1 eV or more lies 1.61 eV higher.", "Some polarisation reaches 1 per μm at 4.05 eV, and at 4.17 eV all of them do, a spread of 0.12 eV. The first polarisation lies nearly perpendicular to the ab plane and the last at 14° from a, 85° apart.", "Up to 11 eV, the mean ε₂, smoothed by 0.1 eV, has 5 peaks, of which the lowest in energy and the most prominent are 2.7 at 4.5 eV, 2.3 at 5.4 eV, 2.7 at 7.5 eV and 3.3 at 8.5 eV.", "The onsets share the error of HSE06's gap. In our tests on crystals other than halides to which it gave 4 to 6 eV, HSE06 missed 14 measured band gaps by 0.4 eV on average, nearly always too narrow, and 28 edges of absorption by as much, either way."]}, "run_times": {"this_property": ["HSE06 single point with band energies (11 atoms, 18 k-points, bands at 6 k-points): 11 s on 16 vCPUs (AMD EPYC).", "r²SCAN single point with independent-particle optics (11 atoms, 72 k-points, 36-point k-mesh for the optics, 96 bands, k·p interpolation between the k-points): 68 s on 4 vCPUs (Intel Xeon).", "r²SCAN single point with independent-particle optics (11 atoms, 72 k-points, 1 k-point for the optics, 22 empty bands): 43 s on 4 vCPUs (Intel Xeon).", "Together these used 10 vCPU-minutes."]}}